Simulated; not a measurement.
{"formula": "TiTaC2", "space_group": "P4/mmm", "property": "Bader charges", "method": {"name": "r²SCAN, with Bader's analysis of the density", "program": "our DFT code", "known_error": "In our tests on over 100 crystals, our DFT code's and VASP's mean charges of an element differed by 0.01 e in the median, and by about 0.3 e at most, in perchlorates, where our DFT code's match a calculation with all the electrons."}, "notes": ["A Bader charge is not an oxidation state: in a salt it's usually smaller, and in an alloy it also counts how the atoms share the space.", "Our own script averages the atoms' charges, and gives any maximum of the density on a bond between two like atoms of a non-metal or metalloid to those atoms.", "Electrons between the atoms, as in an electride, count as an atom's unless the density has a maximum there.", "The values leave out spin–orbit coupling."], "values": {"mean_charges_e": {"Ti": 1.77, "Ta": 2.07, "C": -1.92}, "mean_basin_volumes_Å3": {"Ti": 7.9, "Ta": 10.5, "C": 12.1}}, "structure": {"cell": {"a": 3.115, "c": 4.391}, "sites": [["Ti", "1a", 0, 0, 0], ["Ta", "1d", 0.5, 0.5, 0.5], ["C", "1b", 0, 0, 0.5], ["C", "1c", 0.5, 0.5, 0]], "relaxed_in": "r²SCAN", "starting_structure": "an ordered model of a disordered alloy, made by putting other elements into a structure from the Materials Project or the Crystallography Open Database and relaxing it with the learned potential PET-OMat"}, "ground_state": {"method": "r²SCAN", "program": "our DFT code", "energy_above_hull_meV_per_atom": 0, "magnetic_order": "none"}, "run_times": {"this_property": ["Our DFT code, r²SCAN single point with Bader charges (4 atoms, 4,840 k-points): 12 s on 4 vCPUs (AMD EPYC)."]}}